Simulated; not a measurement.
{"formula": "Ca2Au3Ga6", "space_group": "P-62m", "property": "Bader charges", "method": {"name": "r²SCAN, with Bader's analysis of the density", "program": "our DFT code", "known_error": "In our tests on over 100 crystals, our DFT code's and VASP's mean charges of an element differed by 0.01 e in the median, and by about 0.3 e at most, in perchlorates, where our DFT code's match a calculation with all the electrons."}, "notes": ["Sites are numbered by element in the order of the structure's list, and are given only where an element's atoms differ by 0.05 e or more.", "A Bader charge is not an oxidation state: in a salt it's usually smaller, and in an alloy it also counts how the atoms share the space.", "Our own script averages the atoms' charges, and gives any maximum of the density on a bond between two like atoms of a non-metal or metalloid to those atoms.", "Electrons between the atoms, as in an electride, count as an atom's unless the density has a maximum there.", "The values leave out spin–orbit coupling."], "structure": {"cell": {"a": 7.812, "c": 4.189}, "sites": [["Ca", "2c", "1/3", "2/3", 0], ["Au", "3g", 0.3761, 0, 0.5], ["Ga", "3f", 0.1896, 0, 0], ["Ga", "3g", 0.6988, 0, 0.5]], "relaxed_in": "r²SCAN", "starting_structure": "a calculated one from the Alexandria database"}, "values": {"mean_charges_e": {"Ca": 1.46, "Au": -1.29, "Ga": 0.16}, "charges_of_unlike_sites_e": {"Ga1": 0.07, "Ga2": 0.25}, "mean_basin_volumes_Å3": {"Ca": 14.2, "Au": 28.2, "Ga": 18.1}}, "ground_state": {"method": "r²SCAN", "program": "our DFT code", "energy_above_hull_meV_per_atom": 9, "magnetic_order": "none"}, "run_times": {"this_property": ["Our DFT code, r²SCAN single point with Bader charges (11 atoms, 588 k-points): 49 s on 4 vCPUs (AMD EPYC)."]}}